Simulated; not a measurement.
{"formula": "Sr2Ti7O16", "space_group": "R-3", "property": "barrier to an ion's migration", "of": {"ion": "Sr", "charge": 2, "mechanism": "vacancy", "path": "the easiest"}, "method": {"name": "r²SCAN in a supercell, on paths from nudged elastic bands in the learned potential PET-MAD", "program": "The DFT code, with UPET 0.3.1 and ASE 3.30 for the paths", "known_error": "For doubly charged ions in crystals without moments we have compared only four barriers with measurements, which plain r²SCAN missed by 0.1 to 0.3 eV, three of them too low."}, "notes": ["The barrier is the least energy, above the lowest form of one isolated vacancy, at which the hops that were found join into an endless path. The energy to make the vacancy, its binding to other defects, and zero-point motion are left out.", "The supercell has 100 atoms and repeats every 10.9 Å, with the crystal's lattice held. The vacancy is made by removing Sr²⁺, against a uniform background charge, so no polaron goes with it.", "The potential's own figures and the size corrections come from structures that the learned potential PET-MAD relaxed and DFT didn't. The potential was trained on r²SCAN, and has no notion of charge.", "Each energy has its own size correction, for the strain between the defect and its periodic copies, which the potential finds in a cell of 200 atoms. By a sum over point charges, the charge's interaction with its copies makes the barrier too high by about 0.6 eV divided by the static permittivity, which wasn't calculated.", "The search follows a limited number of forms and hops, and can miss a lower path.", "Fixed settings of the search for hops, unless a run says otherwise: BFGS relaxes the defect's forms to 0.015 eV/Å or for 150 steps, whichever comes first. Each hop is first relaxed halfway along, in up to 5 of the roomiest ways past the atoms in between. Only hops that may bear on a barrier, and a few more, get a band, by one of those ways. Another way gets one only if its middle lies below that band's top, so a lower way can be missed. A band starts with 5 to 9 images between its ends, and has springs of 1 eV/Å² and the improved tangent. FIRE moves it to 0.3 eV/Å or for 25 steps, and then, with its top image climbing and looser limits for the others, to 0.04 eV/Å or for 80 steps. A band that passes a resting place is split there. A top image that hasn't settled is then moved on its own, by BFGS. A hop is given up if its ends relax to other places, if over 0.12 eV/Å is left on its top image, or if an atom jumps over 2.2 Å between images. In a larger cell BFGS relaxes each form and saddle to 0.01 eV/Å or for 110 steps, with a saddle kept from moving along its unstable mode, or along its band if none is found. It counts as lost there if its fastest atom's distance to one of its 4 nearest neighbours changes by over 0.3 Å. Any band still running 120 minutes into the search is stopped, and so is any relaxation at 180 minutes.", "Fixed settings of the denser bands in PET-MAD: up to 12 hops that still have no saddle, and may decide the easiest path or the barrier that was asked for, get such bands from two starts, and keep the lower. Those have 7 to 35 images between their ends, whatever number the run has set, and springs of 5 eV/Å². FIRE moves them whole for up to 250 steps, and only then do their top images climb, by BFGS. They are given up 220 minutes into the search, and in this potential the search's other two limits on time are 180 minutes longer than usual.", "Fixed settings of DFT's correction of a hop: it takes up to 10 quasi-Newton steps, which start from the potential's force constants and move no atom over 0.2 Å. They end once the next is predicted to change the energy by under 0.02 eV, or 0.06 after the last that is allowed, and that change is added. A saddle whose first forces reach 0.15 eV/Å (rms) is also tested by a step off it, if any step is left.", "The remaining notes are on the crystal's structure and ground state.", "The gap in r²SCAN is typically 20 to 30% too narrow, by our tests."], "values": {"barrier_eV": 1.28, "path_crosses_the_crystal": "in the ab plane", "hops_calculated_in_DFT": [{"between": "two Sr sites", "length_Å": 3.52, "direction": "along ⟨1 −1 0⟩", "saddle_above_the_lowest_form_eV": 1.28}], "neighbours_of_the_moving_ion": {"at_the_limiting_saddle": "2 O at 2.29 Å, 8 more O at 2.74 to 3.03 Å and 4 Ti at 3.15 Å", "nearest_other_atom_there": "O at 3.69 Å", "nearest_O_there_had_they_not_moved": "1.81 Å", "nearest_O_when_it_is_on_its_lattice_site": "8 at 2.48 to 2.55 Å"}, "size_correction_in_the_barrier_eV": -0.06, "by_the_learned_potential_alone": {"barrier_eV": 1.24, "energies_along_the_limiting_hop_without_size_correction_eV": [0.0, 0.4, 0.99, 1.31, 0.97, 0.39, 0.0], "limiting_hop_bows_by_Å": 0.0}}, "structure": {"cell": {"a": 6.094, "c": 25.025}, "sites": [["Sr", "6c", 0, 0, 0.3333], ["Ti", "3a", 0, 0, 0], ["Ti", "18f", 0.0007, 0.3731, 0.8831], ["O", "6c", 0, 0, 0.2323], ["O", "6c", 0, 0, 0.4322], ["O", "18f", 0.0059, 0.2699, 0.9551], ["O", "18f", 0.0171, 0.2837, 0.1373]], "relaxed_in": "r²SCAN", "starting_structure": "a guess, made by putting other elements into a known structure and scaling its cell"}, "ground_state": {"method": "r²SCAN", "program": "dft", "energy_above_hull_meV_per_atom": 69, "magnetic_order": "none"}, "notes_on_the_results": {"notes": ["On the potential's vacancy and saddle, r²SCAN found forces of 0.16 eV/Å (rms). Relaxing them in r²SCAN moved atoms by up to 0.04 Å. That took 1 step for the vacancy and 1 step for the saddle.", "No barrier is given for all three directions, since Sr's sites don't join up in all three directions by hops of up to 6.3 Å, the longest that the search follows.", "In the supercell the potential has 1.31 eV for the saddle that limits its own easiest path, and on the same structures, with no atom moved, a second potential, PET-OMat, has 1.22 eV."]}, "run_times": {"this_property": ["The learned potential PET-MAD, relaxations and nudged elastic bands for a vacancy's hops, then single points of the smaller cell in PET-OMat (99 atoms, at least 1 path, minima and saddles relaxed again with 199 atoms): 3.4 min on 16 vCPUs (AMD EPYC).", "The learned potential PET-MAD, finite-difference Hessian to precondition DFT's steps, 2 runs (99 atoms): 80 to 84 s each on 4 vCPUs (Intel Xeon).", "r²SCAN single point, 5 runs (99 atoms, 1 k-point, charged cell): 31 to 39 s each on 4 vCPUs (AMD EPYC), summing to 2.9 min.", "Together these used 76 vCPU-minutes."]}}